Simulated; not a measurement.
{"formula": "RaMn(SO4)2", "space_group": "C2/m", "property": "refractive index and optical absorption", "method": {"name": "r²SCAN+U by independent particles, moved to HSE06's gap, without excitons, local fields, phonons or spin–orbit coupling", "program": "dft", "known_error": "We have no test on magnets, and in our tests on 54 other crystals with direct gaps over 1.2 eV, it missed the refractive index measured below the gap by 3% on average."}, "notes": ["In a magnet one shift for all transitions is crude, and those within an ion's own shell, which colour many such crystals, are missing.", "The onsets share the error of HSE06's gap. We have no test on such salts of divalent manganese, and in our tests on ten ionic halides without moments, to which it gave 4 to 6 eV, HSE06 was 1.1 to 2.6 eV narrower than the measured band gap.", "The remaining notes are on the crystal's structure and ground state.", "Nearly all the compounds of Ra from which the hull is built are copies of like elements' compounds, so a missing competing phase is likelier than usual.", "In our tests on oxides of divalent Mn or Ni, the gap in r²SCAN with a U was mostly too narrow, by up to 1.8 eV.", "r²SCAN+U can choose the wrong magnetic order, or give one to a crystal that really has none."], "caution": "The crystal's structure or ground state is in some doubt; see the notes after the results.", "structure": {"cell": {"a": 8.483, "b": 5.331, "c": 8.077, "beta": 94.61}, "sites": [["Ra", "2a", 0, 0, 0], ["Mn", "2c", 0, 0, 0.5], ["S", "4i", 0.3719, 0, 0.7137], ["O", "4i", 0.2423, 0, 0.5843], ["O", "4i", 0.3166, 0, 0.8843], ["O", "8j", 0.0284, 0.2729, 0.3015]], "relaxed_in": "r²SCAN+U (U = 1.7 eV on Mn)", "starting_structure": "a guess, made by putting other elements into a structure that a learned potential had relaxed, and scaling its cell"}, "values": {"refractive_index_at_long_wavelengths": 1.62, "electronic_permittivity": 2.63, "refractive_index_at_589_nm": 1.63, "refractive_index_at_589_nm_by_polarisation": {"at 20° from a": 1.62, "along b": 1.63, "at 24° from c": 1.65}, "birefringence_at_long_wavelengths": 0.027, "birefringence_at_589_nm": 0.028, "abbe_number": 72, "onset_of_direct_absorption_at_1_per_μm_eV": 6.59, "onset_above_band_gap_eV": 0.9, "onset_of_direct_absorption_at_10_per_μm_eV": 7.94, "direct_absorption_at_589_nm_per_μm": 0, "efficiency_of_an_ideal_solar_cell_0.5_μm_thick_by_direct_absorption_percent": 0.0}, "ground_state": {"method": "r²SCAN+U", "program": "dft", "energy_above_hull_meV_per_atom": 18, "magnetic_order": "antiferromagnetic"}, "notes_on_the_results": {"notes": ["Every transition is moved up by 1.02 eV, which makes the least direct gap 5.86 eV, as in HSE06. The band gap in HSE06 is 5.69 eV, and without phonons nothing is absorbed between the two.", "The transition across r²SCAN+U's least direct gap is forbidden or nearly so: its Kane energy 2|p|²/m is under 0.01 eV. The first transition at that point whose mean Kane energy is 1 eV or more lies 2.84 eV higher.", "Direct absorption that is under 1 per μm, but can still matter in a thick piece, begins at the least direct gap of 5.86 eV.", "Some polarisation reaches 1 per μm at 6.40 eV, and at 7.08 eV all of them do, a spread of 0.67 eV. The first polarisation lies at 44° from b and the last at 16° from a, 34° apart. In between, the strongest absorption falls back to 1.3 per μm, at 6.68 eV.", "Up to 13 eV, the mean ε₂, smoothed by 0.1 eV, has peaks of 0.81 at 8.2 eV and 3.4 at 11.6 eV.", "The remaining notes are on the crystal's structure and ground state.", "The crystal's relaxation moved far from the starting structure."]}, "run_times": {"this_property": ["HSE06 single point with band energies (24 atoms, 16 k-points, bands at 5 k-points, spin-polarised): 34 s on 32 vCPUs (Intel Xeon).", "r²SCAN+U single point with independent-particle optics, 2 runs (24 atoms, 120 k-points, spin-polarised): 2.9 min (1 k-point for the optics, 68 empty bands) and 43 min (96 empty bands, k·p interpolation between the k-points) on 16 vCPUs (Intel Xeon).", "Together these used 13 vCPU-hours."]}}